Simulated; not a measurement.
{"formula": "Bi2O2IBr", "space_group": "P4mm", "property": "one free layer's structure and bands, and the energy to peel it off the crystal", "method": {"name": "r²SCAN+rVV10, with HSE06 for the gap that is marked so", "program": "dft", "known_error": "In our tests its exfoliation energies lay within the wide scatter of measurements for three crystals and 35% under the one measurement for a fourth, the gaps of 11 monolayers were on average a fifth narrower than tunnelling spectra give on a substrate (which itself narrows them), and the ionisation energies of three dichalcogenides were within 0.15 eV of the usual values on a substrate, so that with the narrow gaps their affinities came out 0.4 to 0.6 eV too large, while wide-gap BN's ionisation energy was 1.5 eV too small. Those tests were all without HSE06."}, "notes": ["The layer is polar, so its ionisation energies and affinities are for its lower face and then its upper one, by the heights in its structure.", "The layer's other figures leave out spin–orbit coupling.", "The shortest contact between the crystal's layers is I–Br.", "The layer was relaxed with about 14 Å of vacuum between its images, keeping its symmetry, and wasn't tested for distortions or unstable vibrations. Its cell is converged to about 0.3% by its stress, with any steps made between relaxations in fixed cells.", "The space group and the ground state are the bulk crystal's, as are the sizes of the errors in the later notes, though their warnings about the method hold for the layer too.", "The remaining notes are on the crystal's structure and ground state.", "The gap in r²SCAN+rVV10 is typically 20 to 30% too narrow, by our tests.", "With spin–orbit coupling a gap in r²SCAN+rVV10 is usually too narrow, so it needn't be nearer the real one than the gap without."], "caution": "Some of these results are doubtful; see the notes after them.", "values": {"exfoliation_energy_meV_per_Å2": 18.2, "exfoliation_energy_meV_per_atom": 47, "layer_band_gap_eV": 1.89, "layer_gap_is_direct": false, "layer_least_direct_gap_eV": 2.45, "layer_valence_top_at": "X", "layer_conduction_bottom_at": "Γ", "layer_band_gap_hse06_eV": 2.33, "layer_band_gap_with_spin_orbit_eV": 1.5, "layer_ionisation_energy_eV": [6.74, 6.5], "layer_electron_affinity_eV": [4.84, 4.61], "layer_step_in_vacuum_level_eV": 0.24, "layer_magnetic_order": "none", "layer_thickness_between_outermost_nuclei_Å": 5.92, "layer_strain_when_freed_percent": -0.3, "layer_spacing_in_the_crystal_Å": 8.73, "shortest_contact_between_layers_Å": 4.01}, "structure": {"free_layer": {"layer_group_in_its_standard_setting": "p4mm", "cell": {"a": 3.942, "b": 3.942, "gamma": 90.0}, "columns": ["element", "x", "y", "height_Å"], "atoms": [["Bi", 0.0, 0.0, -1.388], ["Bi", 0.5, 0.5, 1.085], ["O", 0.0, 0.5, -0.151], ["O", 0.5, 0.0, -0.151], ["I", 0.0, 0.0, 2.958], ["Br", 0.5, 0.5, -2.958]], "relaxed_in": "r²SCAN+rVV10"}, "bulk_crystal": {"cell": {"a": 3.953, "c": 8.73}, "sites": [["Bi", "1a", 0, 0, 0], ["Bi", "1b", 0.5, 0.5, 0.2823], ["O", "2c", 0.5, 0, 0.1408], ["I", "1a", 0, 0, 0.4939], ["Br", "1b", 0.5, 0.5, 0.8224]], "relaxed_in": "r²SCAN+rVV10", "starting_structure": "a calculated one, made by putting other elements into a structure from the Materials Project or the Crystallography Open Database and relaxing it with the learned potential PET-OMat"}}, "ground_state": {"method": "r²SCAN+rVV10", "program": "dft", "energy_above_hull_meV_per_atom": 4, "magnetic_order": "none"}, "notes_on_the_results": {"notes": ["Where the edges lie is less sure than the gap, since other valleys may come close.", "In HSE06, by the DFT code, at the same positions and without spin–orbit coupling or a dipole correction, the layer's gap is 2.33 eV, indirect by 0.60 eV. The crystal's gap in HSE06 is 2.31 eV.", "In the DFT code's r²SCAN+rVV10, with no dipole correction, the layer's gap is 1.50 eV with spin–orbit coupling and 1.89 eV without."]}, "run_times": {"this_property": ["r²SCAN+rVV10 single point, 5 runs (6 atoms): from 6 s (36 k-points, cell with vacuum) to 14 s (144 k-points) on 4 vCPUs, summing to 47 s.", "r²SCAN+rVV10 relaxation in a fixed cell, 3 runs (6 atoms, 36 k-points, cell with vacuum): from 10 s (5 steps) to 12 s (4 steps) on 4 vCPUs (AMD EPYC), summing to 33 s.", "r²SCAN+rVV10 single point with band energies, 4 runs (6 atoms, cell with vacuum): from 8 s (32 k-points, bands at 11 k-points) to 21 s (36 k-points, bands at 40 k-points) on 4 vCPUs, summing to 64 s.", "HSE06 single point, 2 runs (6 atoms): 10 s (36 k-points) and 13 s (64 k-points) on 16 vCPUs.", "r²SCAN+rVV10+SOC single point with band energies, 2 runs (6 atoms, 25 k-points, cell with vacuum): 6 s (bands at 13 k-points) and 8 s (with a search for the band edges over many further k-points) on 16 vCPUs (AMD EPYC).", "Together these used 19 vCPU-minutes."]}}